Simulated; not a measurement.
{"formula": "ZnCrF5", "space_group": "P2_1/c", "property": "magnetic ordering temperature, exchange couplings and magnons", "method": {"name": "r²SCAN+U (U = 1 eV on Cr) fit to collinear orders' energies, with a classical Monte Carlo", "program": "The DFT code and UppASD 6.0.2", "known_error": "On oxides and fluorides with a U it was mostly too low, and came within a quarter of the measured ordering temperature for 7 of 9 in our first test but only 1 of 11 in a second, where it gave 0.1 to 2 times the measured one, and it was far too high for a ferromagnetic iodide."}, "notes": ["These values belong to the calculated collinear order, which may well not be the real one, and another order would have others.", "The couplings are from the energies of collinear orders, with the relaxed crystal held. 23 runs were made, in cells of up to 56 atoms. The k-meshes have 20 to 36 points.", "The Curie–Weiss temperature is much rougher than an ordering temperature, and can have the wrong sign where couplings compete.", "A coupling's neighbours are the number of such pairs that an atom of its first site has, on average.", "With the same couplings, quantum spins S would have mean-field and Curie–Weiss temperatures (S + 1)/S times as large as these classical ones.", "With a U the couplings and magnons may still be too strong. Classical spins order too low, which can hide that in the temperature.", "The remaining notes are on the crystal's structure and ground state.", "In our tests on five chlorides and bromides, the gap in r²SCAN with a U was up to 1.5 eV too narrow. We have tested no fluoride, whose gap may be several eV too narrow.", "r²SCAN+U can choose the wrong magnetic order, or give one to a crystal that really has none."], "caution": "The crystal's structure or ground state is in some doubt; see the notes after the results.", "structure": {"cell": {"a": 5.048, "b": 9.684, "c": 7.326, "beta": 109.04}, "sites": [["Zn", "4e", -0.0113, -0.004, 0.2671], ["Cr", "4e", 0.4083, 0.2427, 0.1216], ["F", "4e", 0.0987, 0.1197, 0.0876], ["F", "4e", 0.1596, 0.1069, 0.5156], ["F", "4e", 0.2707, 0.6439, 0.837], ["F", "4e", 0.3631, 0.5895, 0.278], ["F", "4e", 0.3804, 0.1911, 0.863]], "relaxed_in": "r²SCAN+U (U = 1 eV on Cr)", "starting_structure": "a calculated one from the Alexandria database"}, "values": {"curie_temperature_K": 3.1, "mean_field_temperature_K": 4.0, "curie_weiss_temperature_K": 4.0, "model_keeps_the_order": true, "magnon_bandwidth_meV": 1.1, "spin_wave_stiffness_meV_Å2": 2.8, "exchange_stiffness_pJ_per_m": 0.04, "mean_spins_with_what_they_induce_μB": {"Cr": 3.0}, "chief_couplings": [{"pair": "Cr–Cr", "distance_Å": 3.67, "neighbours": 2, "J_meV": 0.15}, {"pair": "Cr–Cr", "distance_Å": 5.05, "neighbours": 2, "J_meV": 0.12}, {"pair": "Cr–Cr", "distance_Å": 5.18, "neighbours": 2, "J_meV": 0.11}, {"pair": "Cr–Cr", "distance_Å": 5.18, "neighbours": 2, "J_meV": 0.05}, {"pair": "Cr–Cr", "distance_Å": 5.22, "neighbours": 1, "J_meV": 0.04}, {"pair": "Cr–Cr", "distance_Å": 5.47, "neighbours": 1, "J_meV": -0.01}, {"pair": "Cr–Cr", "distance_Å": 6.12, "neighbours": 1, "J_meV": 0.06}, {"pair": "Cr–Cr", "distance_Å": 6.34, "neighbours": 1, "J_meV": -0.01}, {"pair": "Cr–Cr", "distance_Å": 7.0, "neighbours": 2, "J_meV": 0.0}, {"pair": "Cr–Cr", "distance_Å": 7.1, "neighbours": 1, "J_meV": 0.0}, {"pair": "Cr–Cr", "distance_Å": 7.29, "neighbours": 1, "J_meV": 0.0}, {"pair": "Cr–Cr", "distance_Å": 7.33, "neighbours": 2, "J_meV": 0.05}, {"pair": "Cr–Cr", "distance_Å": 7.42, "neighbours": 2, "J_meV": 0.0}, {"pair": "Cr–Cr", "distance_Å": 7.45, "neighbours": 2, "J_meV": 0.0}]}, "ground_state": {"method": "r²SCAN+U", "program": "dft", "energy_above_hull_meV_per_atom": 50, "magnetic_order": "ferromagnetic", "kind_of_order_is_decided_in_this_method": false}, "notes_on_the_results": {"notes": ["They are fitted to E = −Σ J e·e over pairs of unit vectors, so a positive J favours parallel spins. There are 14 couplings, out to 7.4 Å, which take in those of longer bonds. The fit has no separate term for 2 bonds within that reach, the shortest at 7.14 Å, so their couplings are either missing or taken in by others. The fit misses the energies by 0.00 meV per spin, where those energies span 0.81 meV per spin.", "All of one atom's couplings add up to: Cr +1.03 meV.", "In the model this order is stable against every small turn, so no spiral, canting or other order lies lower.", "The magnons are from linear spin-wave theory without anisotropy. Their stiffness is the geometric mean of three principal values that run from 2.1 to 3.7 meV Å².", "The remaining notes are on the crystal's structure and ground state.", "The magnetic order is undecided, since the lowest states are too close to rank with confidence.", "The gap depends on the order: in r²SCAN+U and on the same k-points, another state, with opposed spins and no net moment, has a gap that is 0.07 eV wider."]}, "run_times": {"this_property": ["r²SCAN+U single point, 23 runs (spin-polarised): from 11 s (28 atoms, 36 k-points) to 24 s (56 atoms, 20 k-points) on 16 vCPUs (AMD EPYC), summing to 6.7 min.", "UppASD, classical Heisenberg Monte Carlo temperature scan with the model's ground state and spin waves (4 spins and 44 couplings per cell, supercells of some thousands of spins): 13 s on 16 vCPUs (Intel Xeon).", "Together these used 1.9 vCPU-hours."]}}